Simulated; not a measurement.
{"formula": "SrGdCoO4", "space_group": "I4mm", "property": "magnetic ground state among collinear orders", "method": {"name": "r²SCAN+U (U = 2.3 eV on Co)", "program": "dft", "known_error": "On oxides and halides with a U in our tests, it told rightly whether a magnet has a net moment or is an antiferromagnet in 158 of 184, missed measured ordered moments by 0.3 μB on average, and gave an order to 10 of 11 that really have none. Its competing phases and elements may have used any of our builds. Put on one zero, their energies agreed within 0.13 meV per atom in nine of ten, but about one magnetic run in fifty ended in another state."}, "notes": ["The moments are spins alone, and a site's is that within a sphere whose radius is about 0.4 of its atom's shortest bond.", "In our tests on oxides, the gap in r²SCAN with a U missed measured ones by 0.5 eV on average, and was about as often too wide as too narrow."], "caution": "Some of these results are doubtful; see the notes after them.", "values": {"magnetic_order": "antiferromagnetic", "kind_of_order_is_decided_in_this_method": true, "net_moment_μB_per_formula_unit": 0.0, "site_moments_μB": {"Gd": [6.86, -6.86]}, "list_of_orders": [{"order": "the ground state's order (spins opposed in all of the Gd–Gd pairs at 3.75 Å, none at 5.30 Å and half at 6.57 Å)", "energy_meV_per_magnetic_atom": -1.1}, {"order": "spins opposed in half of the Gd–Gd pairs at 3.75 Å, all at 5.30 Å and half at 6.57 Å", "energy_meV_per_magnetic_atom": -0.8}, {"order": "spins opposed in none of the Gd–Gd pairs at 3.75 Å, none at 5.30 Å and all at 6.57 Å", "energy_meV_per_magnetic_atom": 0.0}, {"order": "parallel spins", "energy_meV_per_magnetic_atom": 0}]}, "structure": {"cell": {"a": 3.759, "c": 12.006}, "sites": [["Sr", "2a", 0, 0, 0], ["Gd", "2a", 0, 0, 0.2801], ["Co", "2a", 0, 0, 0.6398], ["O", "2a", 0, 0, 0.4714], ["O", "2a", 0, 0, 0.8016], ["O", "4b", 0, 0.5, 0.1528]], "relaxed_in": "r²SCAN+U (U = 2.3 eV on Co)", "starting_structure": "a calculated one from the Materials Project"}, "ground_state": {"method": "r²SCAN+U", "program": "dft", "energy_above_hull_meV_per_atom": 18}, "notes_on_the_results": {"notes": ["By their coarse meshes of k-points, the list's energies can be several meV off.", "Learned potentials relaxed some other structures of this formula and put them higher, and DFT didn't calculate them, so one may still be lower.", "Spins are opposed in all of the Gd–Gd pairs at 3.76 Å and in none at 5.32 Å. The spins form alternating (110) layers, 2.7 Å apart. The pairs that O bridges at over 140° are Gd–O–Gd at 5.32 Å (169°), all parallel.", "This is the lowest state found from ten collinear starts. The list's distances and energies, per Gd, are from rougher runs with fewer k-points, on the structure relaxed from parallel spins. With the two compared states relaxed and with the full k-points, this state lies 40 meV per Gd below parallel spins.", "A run that starts from free atoms' orbitals, with high parallel spins, ends instead in a metal. That lies 58 meV per atom above the lowest state that a search of the orbitals finds, with both on a starting guess that a learned potential had relaxed and DFT hadn't."]}}